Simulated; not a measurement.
{"formula": "BaCu2Ge2", "space_group": "P4/nmm", "property": "Bader charges", "method": {"name": "r²SCAN, with Bader's analysis of the density", "program": "our DFT code", "known_error": "In our tests on over 100 crystals, our DFT code's and VASP's mean charges of an element differed by 0.01 e in the median, and by about 0.3 e at most, in perchlorates, where our DFT code's match a calculation with all the electrons."}, "notes": ["Sites are numbered by element in the order of the structure's list, and are given only where an element's atoms differ by 0.05 e or more.", "A Bader charge is not an oxidation state: in a salt it's usually smaller, and in an alloy it also counts how the atoms share the space.", "Our own script averages the atoms' charges, and gives any maximum of the density on a bond between two like atoms of a non-metal or metalloid to those atoms.", "Electrons between the atoms, as in an electride, count as an atom's unless the density has a maximum there."], "caution": "The crystal's structure or ground state is in some doubt; see the notes after the results.", "values": {"mean_charges_e": {"Ba": 1.23, "Cu": -0.19, "Ge": -0.43}, "charges_of_unlike_sites_e": {"Cu1": -0.14, "Cu2": -0.24, "Ge1": -0.3, "Ge2": -0.55}, "mean_basin_volumes_Å3": {"Ba": 24.5, "Cu": 16.2, "Ge": 21.7}}, "structure": {"origin_choice": 2, "cell": {"a": 4.372, "c": 10.475}, "sites": [["Ba", "2c", 0.25, 0.25, 0.2472], ["Cu", "2a", 0.75, 0.25, 0], ["Cu", "2c", 0.25, 0.25, 0.6214], ["Ge", "2b", 0.75, 0.25, 0.5], ["Ge", "2c", 0.25, 0.25, 0.8831]], "relaxed_in": "r²SCAN", "starting_structure": "a calculated one from the Open Quantum Materials Database"}, "ground_state": {"method": "r²SCAN", "program": "our DFT code", "energy_above_hull_meV_per_atom": 78, "magnetic_order": "none"}, "notes_on_the_results": {"notes": ["The remaining notes are on the crystal's structure and ground state.", "Another structure of this formula, one built by analogy with a form of SrCu₂Ge₂, in space group I4/mmm, lies 40 meV per atom below the crystal."]}, "run_times": {"this_property": ["Our DFT code, r²SCAN single point with Bader charges (10 atoms, 432 k-points): 46 s on 4 vCPUs (Intel Xeon)."]}}